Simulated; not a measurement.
{"formula": "Au2AgAl", "space_group": "Imm2", "property": "optical response and colour of a metal", "method": {"name": "r²SCAN", "program": "dft", "known_error": "In our tests on 21 metals, its reflectance near 633 nm missed the measured one by 4 percentage points in the median, but by 19 to 28 in copper, TiN and AuAl₂, and in an earlier test by 38 in VN."}, "notes": ["The spectrum is that of independent particles, without local fields or spin–orbit coupling. The free electrons' damping isn't calculated, but taken as 0.1 eV. The transitions between bands are smeared by 0.1 eV, and their lifetimes, which would smooth peaks and dips, are left out.", "A reflectance is a flat surface's at normal incidence, and the colour is that of its mirror reflection in daylight. They and ε are means over polarisations. The film is free-standing and has that mean ε, and the sunlight is AM1.5G. The sphere is far smaller than the wavelength, and a value for a range is a mean over photon energy.", "r²SCAN puts the filled d bands of Au and Ag too high, so any transitions from them begin too low, in a true metal by some tenths of an eV.", "The lowest plasmon is taken as the first energy at which ε₁ rises through zero with an ε₂ under 2, or under 5 if that zero is sharp."], "caution": "The crystal's structure or ground state is in some doubt; see the notes after the results.", "values": {"unscreened_plasma_energy_of_free_electrons_eV": 6.67, "least_unscreened_plasma_energy_over_polarisations_eV": 5.52, "polarisation_of_plasmon_and_onset": "along a", "lowest_plasmon_eV": null, "interband_onset_eV": null, "reflectance_percent": {"450 nm": 61, "550 nm": 70, "633 nm": 75, "650 nm": 76}, "permittivity_at_633_nm": {"ε1": -17, "ε2": 15}, "interband_ε2": {"0.5 eV": 51, "0.75 eV": 60, "1 eV": 52, "1.25 eV": 40, "1.5 eV": 27, "2 eV": 14, "3 eV": 8.7, "5 eV": 4.5}, "plasmonic_quality_−ε1/ε2_at_633_nm": 1.1, "colour_CIELAB": {"L*": 87, "a*": 1, "b*": 8, "C*": 8}, "sunlight_absorbed_by_an_opaque_piece_percent": 26, "daylight_through_a_10_nm_film_percent": 28, "width_of_hyperbolic_range_eV": 0.0, "absorption_of_a_small_sphere_in_water_um2_per_um3": {"400 to 700 nm": 20, "700 to 1350 nm": 2.7}, "mean_interband_ε2_from_800_to_2500_nm": 47}, "structure": {"cell": {"a": 3.617, "b": 4.234, "c": 8.726}, "sites": [["Au", "2a", 0, 0, 0], ["Au", "2b", 0, 0.5, 0.2332], ["Ag", "2a", 0, 0, 0.4616], ["Al", "2b", 0, 0.5, 0.7201]], "relaxed_in": "r²SCAN", "starting_structure": "a calculated one from the Alexandria database"}, "ground_state": {"method": "r²SCAN", "program": "dft", "energy_above_hull_meV_per_atom": 58, "magnetic_order": "none"}, "notes_on_the_results": {"notes": ["The free electrons' plasma energy is 6.67 eV (7.3 along a, 7.0 along b and 5.5 along c). The plasmon is given for light polarised along a, where the crystal conducts best. That polarisation's ε₁ first rises through zero at 5.67 eV, but with an ε₂ of 4.0 that is too damped to count as a plasmon. With such a loss a zero counts only if its width is under a fifth of its energy, and this one's width is more than that energy. That polarisation has no plasmon up to 22 eV.", "Up to 8 eV, the mean ε₂ of the transitions between bands has a local peak of 61 at 0.8 eV. For light polarised along a, the ε₂ of the transitions between bands is already over 1 at 0.3 eV, the lowest energy that is looked at, so no onset is given.", "At 633 nm, depending on the polarisation, it reflects 74% along a, 77% along b and 75% along c, a contrast of 4 points by the unrounded values.", "The absorption of a small sphere of it in water has no strong, clear peak between 0.5 and 5 eV, but rises to 95 μm² per μm³ by 5 eV. The sphere's plasmon needs ε₁ near −3.5 and a small ε₂.", "From 5.68 eV to 7.47 eV, ε₁ is negative for one polarisation and positive for another, and that is the widest of several such stretches. But to count as hyperbolic it has to be larger in size than ε₂ in both, and no such range is 0.05 eV wide. Within that stretch it comes nearest at 5.96 eV, where ε is 0.34 + 4.1i along a, −0.03 + 4.0i along b and −0.46 + 3.9i along c.", "The remaining notes are on the crystal's structure and ground state.", "Another structure of this formula, one from Alexandria in space group P4/mmm, lies 45 meV per atom below the crystal."]}, "run_times": {"this_property": ["r²SCAN single point with independent-particle optics (4 atoms, 864 k-points, 52 bands, k·p interpolation between the k-points): 78 s on 4 vCPUs (Intel Xeon)."]}}